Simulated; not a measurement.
{"series": "Wet etching by water, with 3 further water molecules: MF₃–M′H₃", "what_changes": "the elements M and M′", "about": "These values are gathered from the members' own records, and the series may have further members that aren't given here. A pair of members is compared in the methods that have both. The methods disagree on it if two put it in opposite orders, each by more than any stated margin, and it's otherwise too close to tell if one is within that margin. Signs are counted likewise. A percentage is null where the mean size is within the margin. Agreement between methods doesn't show that they're right.", "quantities": [{"quantity": "the free-energy barrier at 25 °C, in kJ/mol, as the largest rise from the separate reactants, their complex or an intermediate", "methods_and_checks": ["Each cluster is a free molecule, whose name gives the bond that breaks after a dash, or as atoms 1 and 2 of its SMILES, and one step's rate isn't a film's etch rate. The functionals' values are def2-TZVPD single points by PySCF 2.15.1, in SMD water unless another continuum is named, on B3LYP-D4's structures, which a learned potential proposed, and with B3LYP-D4's vibrations. Any CCSD(T) is Psi4 1.11's DLPNO, with MP2's correction to the basis limit and ωB97M-V's solvation. The separate reactants are the cluster alone, and the etchant with its waters, each at 1 mol/L but for water, which is pure. Every method's barrier is along the path whose top is the lowest found by ωB97M-V, though it may start from a minimum beside that path, and every method's highest free energy is on that same path, which needn't be the lowest by the other methods. These calculations missed their check against measurements. ωB97M-V's barriers are 13 kJ/mol (17%) off on average for molecules in water, and order 49 of 53 clearly different pairs rightly, but its differences are about as far off as the measured ones are large. Against films' etch rates it's 27 kJ/mol (30%) off for Si, Ge and their compounds, and 44 (54%) too low for metals' oxides. It orders only 24 of 35 clear pairs of films rightly, and wrongly makes nitride faster than silica in dilute HF, and Ge slower than Si in H₂O₂."], "members": [{"member": "SiF₃–SiH₃", "note": "Associative.", "ωB97M-V": 99.2, "PBE0-D3(BJ)": 96.1, "r²SCAN-D4": 87.8, "LC-ωPBE-D3(BJ)": 112.7, "CCSD(T)": 115.0, "ωB97M-V in C-PCM": 114.6}, {"member": "SiF₃–GeH₃", "note": "Associative.", "ωB97M-V": 76.2, "PBE0-D3(BJ)": 75.2, "r²SCAN-D4": 66.3, "LC-ωPBE-D3(BJ)": 94.3, "ωB97M-V in C-PCM": 86.2}, {"member": "GeF₃–SiH₃", "note": "Associative.", "ωB97M-V": 189.7, "PBE0-D3(BJ)": 179.8, "r²SCAN-D4": 156.6, "LC-ωPBE-D3(BJ)": 186.4, "ωB97M-V in C-PCM": 192.5}, {"member": "GeF₃–GeH₃", "note": "Associative.", "ωB97M-V": 189.7, "PBE0-D3(BJ)": 186.6, "r²SCAN-D4": 165.2, "LC-ωPBE-D3(BJ)": 198.1, "ωB97M-V in C-PCM": 195.4}, {"member": "SiF₃–SnH₃", "note": "Associative.", "ωB97M-V": 55.2, "PBE0-D3(BJ)": 51.1, "r²SCAN-D4": 39.1, "LC-ωPBE-D3(BJ)": 71.3, "CCSD(T)": 65.4, "ωB97M-V in C-PCM": 66.6}, {"member": "GeF₃–SnH₃", "note": "Associative.", "ωB97M-V": 171.8, "PBE0-D3(BJ)": 162.8, "r²SCAN-D4": 139.8, "LC-ωPBE-D3(BJ)": 181.1, "ωB97M-V in C-PCM": 175.6}], "agreement": {"margin": 4.0, "all methods": {"on_each_member's_sign": {"agree": 6, "disagree": 0}, "on_each_pair's_order": {"agree": 14, "disagree": 0, "too_close_to_tell": 1}}, "PBE0-D3(BJ) against ωB97M-V": {"on_each_member's_sign": {"agree": 6, "disagree": 0}, "on_each_pair's_order": {"agree": 14, "disagree": 0, "too_close_to_tell": 1}, "mean_difference": -5.03, "mean_absolute_difference_as_percent_of_the_mean_size": 3.9, "mean_absolute_difference_in_changes_between_members_as_percent_of_their_mean_size": 5.8}, "r²SCAN-D4 against ωB97M-V": {"on_each_member's_sign": {"agree": 6, "disagree": 0}, "on_each_pair's_order": {"agree": 14, "disagree": 0, "too_close_to_tell": 1}, "mean_difference": -21.2, "mean_absolute_difference_as_percent_of_the_mean_size": 16.2, "mean_absolute_difference_in_changes_between_members_as_percent_of_their_mean_size": 17.2}, "LC-ωPBE-D3(BJ) against ωB97M-V": {"on_each_member's_sign": {"agree": 6, "disagree": 0}, "on_each_pair's_order": {"agree": 14, "disagree": 0, "too_close_to_tell": 1}, "mean_difference": 10.3, "mean_absolute_difference_as_percent_of_the_mean_size": 8.8, "mean_absolute_difference_in_changes_between_members_as_percent_of_their_mean_size": 12.4}, "ωB97M-V in C-PCM against ωB97M-V": {"on_each_member's_sign": {"agree": 6, "disagree": 0}, "on_each_pair's_order": {"agree": 14, "disagree": 0, "too_close_to_tell": 1}, "mean_difference": 8.18, "mean_absolute_difference_as_percent_of_the_mean_size": 6.3, "mean_absolute_difference_in_changes_between_members_as_percent_of_their_mean_size": 8.3}, "CCSD(T) against ωB97M-V": {"on_each_member's_sign": {"agree": 2, "disagree": 0}, "on_each_pair's_order": {"agree": 1, "disagree": 0}, "mean_difference": 13.0, "mean_absolute_difference_as_percent_of_the_mean_size": 16.8, "mean_absolute_difference_in_changes_between_members_as_percent_of_their_mean_size": 12.7}}}, {"quantity": "the path's highest free energy above the separate reactants at 25 °C, in kJ/mol", "methods_and_checks": ["Each cluster is a free molecule, whose name gives the bond that breaks after a dash, or as atoms 1 and 2 of its SMILES, and one step's rate isn't a film's etch rate. The functionals' values are def2-TZVPD single points by PySCF 2.15.1, in SMD water unless another continuum is named, on B3LYP-D4's structures, which a learned potential proposed, and with B3LYP-D4's vibrations. Any CCSD(T) is Psi4 1.11's DLPNO, with MP2's correction to the basis limit and ωB97M-V's solvation. The separate reactants are the cluster alone, and the etchant with its waters, each at 1 mol/L but for water, which is pure. Every method's barrier is along the path whose top is the lowest found by ωB97M-V, though it may start from a minimum beside that path, and every method's highest free energy is on that same path, which needn't be the lowest by the other methods. These calculations missed their check against measurements. ωB97M-V's barriers are 13 kJ/mol (17%) off on average for molecules in water, and order 49 of 53 clearly different pairs rightly, but its differences are about as far off as the measured ones are large. Against films' etch rates it's 27 kJ/mol (30%) off for Si, Ge and their compounds, and 44 (54%) too low for metals' oxides. It orders only 24 of 35 clear pairs of films rightly, and wrongly makes nitride faster than silica in dilute HF, and Ge slower than Si in H₂O₂."], "members": [{"member": "SiF₃–SiH₃", "ωB97M-V": 99.2, "PBE0-D3(BJ)": 96.1, "r²SCAN-D4": 87.8, "LC-ωPBE-D3(BJ)": 112.7, "CCSD(T)": 115.0, "ωB97M-V in C-PCM": 114.6}, {"member": "SiF₃–GeH₃", "ωB97M-V": 76.2, "PBE0-D3(BJ)": 75.2, "r²SCAN-D4": 66.3, "LC-ωPBE-D3(BJ)": 94.3, "ωB97M-V in C-PCM": 86.2}, {"member": "GeF₃–SiH₃", "ωB97M-V": 189.7, "PBE0-D3(BJ)": 179.8, "r²SCAN-D4": 156.6, "LC-ωPBE-D3(BJ)": 186.4, "ωB97M-V in C-PCM": 192.5}, {"member": "GeF₃–GeH₃", "ωB97M-V": 189.7, "PBE0-D3(BJ)": 186.6, "r²SCAN-D4": 165.2, "LC-ωPBE-D3(BJ)": 198.1, "ωB97M-V in C-PCM": 195.4}, {"member": "SiF₃–SnH₃", "ωB97M-V": 55.2, "PBE0-D3(BJ)": 51.1, "r²SCAN-D4": 39.1, "LC-ωPBE-D3(BJ)": 71.3, "CCSD(T)": 65.4, "ωB97M-V in C-PCM": 66.6}, {"member": "GeF₃–SnH₃", "ωB97M-V": 171.8, "PBE0-D3(BJ)": 162.8, "r²SCAN-D4": 139.8, "LC-ωPBE-D3(BJ)": 181.1, "ωB97M-V in C-PCM": 175.6}], "agreement": {"margin": 4.0, "all methods": {"on_each_member's_sign": {"agree": 6, "disagree": 0}, "on_each_pair's_order": {"agree": 14, "disagree": 0, "too_close_to_tell": 1}}, "PBE0-D3(BJ) against ωB97M-V": {"on_each_member's_sign": {"agree": 6, "disagree": 0}, "on_each_pair's_order": {"agree": 14, "disagree": 0, "too_close_to_tell": 1}, "mean_difference": -5.03, "mean_absolute_difference_as_percent_of_the_mean_size": 3.9, "mean_absolute_difference_in_changes_between_members_as_percent_of_their_mean_size": 5.8}, "r²SCAN-D4 against ωB97M-V": {"on_each_member's_sign": {"agree": 6, "disagree": 0}, "on_each_pair's_order": {"agree": 14, "disagree": 0, "too_close_to_tell": 1}, "mean_difference": -21.2, "mean_absolute_difference_as_percent_of_the_mean_size": 16.2, "mean_absolute_difference_in_changes_between_members_as_percent_of_their_mean_size": 17.2}, "LC-ωPBE-D3(BJ) against ωB97M-V": {"on_each_member's_sign": {"agree": 6, "disagree": 0}, "on_each_pair's_order": {"agree": 14, "disagree": 0, "too_close_to_tell": 1}, "mean_difference": 10.3, "mean_absolute_difference_as_percent_of_the_mean_size": 8.8, "mean_absolute_difference_in_changes_between_members_as_percent_of_their_mean_size": 12.4}, "ωB97M-V in C-PCM against ωB97M-V": {"on_each_member's_sign": {"agree": 6, "disagree": 0}, "on_each_pair's_order": {"agree": 14, "disagree": 0, "too_close_to_tell": 1}, "mean_difference": 8.18, "mean_absolute_difference_as_percent_of_the_mean_size": 6.3, "mean_absolute_difference_in_changes_between_members_as_percent_of_their_mean_size": 8.3}, "CCSD(T) against ωB97M-V": {"on_each_member's_sign": {"agree": 2, "disagree": 0}, "on_each_pair's_order": {"agree": 1, "disagree": 0}, "mean_difference": 13.0, "mean_absolute_difference_as_percent_of_the_mean_size": 16.8, "mean_absolute_difference_in_changes_between_members_as_percent_of_their_mean_size": 12.7}}}, {"quantity": "the free energy of the whole reaction with the neutral reagent, between separate molecules with no explicit water at 25 °C, in kJ/mol", "methods_and_checks": ["Each cluster is a free molecule, whose name gives the bond that breaks after a dash, or as atoms 1 and 2 of its SMILES, and one step's rate isn't a film's etch rate. The functionals' values are def2-TZVPD single points by PySCF 2.15.1, in SMD water unless another continuum is named, on B3LYP-D4's structures, which a learned potential proposed, and with B3LYP-D4's vibrations. Any CCSD(T) is Psi4 1.11's DLPNO, with MP2's correction to the basis limit and ωB97M-V's solvation. The separate reactants are the cluster alone, and the etchant with its waters, each at 1 mol/L but for water, which is pure.", "Against eight measured equilibria, ωB97M-V's net reactions are 28 kJ/mol (109%) too favourable for the four in which HF replaces a borate's OH, and 6 (47%) off on average for the rest."], "members": [{"member": "SiF₃–SiH₃", "ωB97M-V": -119.7, "PBE0-D3(BJ)": -102.6, "r²SCAN-D4": -118.1, "LC-ωPBE-D3(BJ)": -106.5, "CCSD(T)": -119.0, "ωB97M-V in C-PCM": -124.4}, {"member": "SiF₃–GeH₃", "ωB97M-V": -101.2, "PBE0-D3(BJ)": -88.8, "r²SCAN-D4": -103.5, "LC-ωPBE-D3(BJ)": -93.2, "CCSD(T)": -102.6, "ωB97M-V in C-PCM": -110.0}, {"member": "GeF₃–SiH₃", "ωB97M-V": 4.5, "PBE0-D3(BJ)": 13.8, "r²SCAN-D4": 1.9, "LC-ωPBE-D3(BJ)": 7.6, "CCSD(T)": 5.2, "ωB97M-V in C-PCM": 4.0}, {"member": "GeF₃–GeH₃", "ωB97M-V": 29.9, "PBE0-D3(BJ)": 35.8, "r²SCAN-D4": 23.6, "LC-ωPBE-D3(BJ)": 27.6, "CCSD(T)": 28.1, "ωB97M-V in C-PCM": 16.8}, {"member": "SiF₃–SnH₃", "ωB97M-V": -95.4, "PBE0-D3(BJ)": -83.3, "r²SCAN-D4": -99.1, "LC-ωPBE-D3(BJ)": -88.4, "CCSD(T)": -97.0, "ωB97M-V in C-PCM": -105.6}, {"member": "GeF₃–SnH₃", "ωB97M-V": 50.0, "PBE0-D3(BJ)": 55.5, "r²SCAN-D4": 43.6, "LC-ωPBE-D3(BJ)": 45.9, "CCSD(T)": 48.6, "ωB97M-V in C-PCM": 32.6}], "agreement": {"margin": 4.0, "all methods": {"on_each_member's_sign": {"agree": 5, "disagree": 0, "too_close_to_tell": 1}, "on_each_pair's_order": {"agree": 15, "disagree": 0}}, "PBE0-D3(BJ) against ωB97M-V": {"on_each_member's_sign": {"agree": 6, "disagree": 0}, "on_each_pair's_order": {"agree": 15, "disagree": 0}, "mean_difference": 10.4, "mean_absolute_difference_as_percent_of_the_mean_size": 15.5, "mean_absolute_difference_in_changes_between_members_as_percent_of_their_mean_size": 6.0}, "r²SCAN-D4 against ωB97M-V": {"on_each_member's_sign": {"agree": 5, "disagree": 0, "too_close_to_tell": 1}, "on_each_pair's_order": {"agree": 15, "disagree": 0}, "mean_difference": -3.28, "mean_absolute_difference_as_percent_of_the_mean_size": 5.7, "mean_absolute_difference_in_changes_between_members_as_percent_of_their_mean_size": 4.0}, "LC-ωPBE-D3(BJ) against ωB97M-V": {"on_each_member's_sign": {"agree": 6, "disagree": 0}, "on_each_pair's_order": {"agree": 15, "disagree": 0}, "mean_difference": 4.15, "mean_absolute_difference_as_percent_of_the_mean_size": 9.4, "mean_absolute_difference_in_changes_between_members_as_percent_of_their_mean_size": 9.0}, "CCSD(T) against ωB97M-V": {"on_each_member's_sign": {"agree": 6, "disagree": 0}, "on_each_pair's_order": {"agree": 15, "disagree": 0}, "mean_difference": -0.8, "mean_absolute_difference_as_percent_of_the_mean_size": 1.9, "mean_absolute_difference_in_changes_between_members_as_percent_of_their_mean_size": 1.4}, "ωB97M-V in C-PCM against ωB97M-V": {"on_each_member's_sign": {"agree": 5, "disagree": 0, "too_close_to_tell": 1}, "on_each_pair's_order": {"agree": 15, "disagree": 0}, "mean_difference": -9.12, "mean_absolute_difference_as_percent_of_the_mean_size": 13.7, "mean_absolute_difference_in_changes_between_members_as_percent_of_their_mean_size": 8.3}}}]}